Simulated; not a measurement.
{"formula": "Ru2GaAl", "space_group": "Fm-3m", "property": "Bader charges", "method": {"name": "r²SCAN, with Bader's analysis of the density", "program": "our DFT code", "known_error": "In our tests on over 100 crystals, our DFT code's and VASP's mean charges of an element differed by 0.01 e in the median, and by about 0.3 e at most, in perchlorates, where our DFT code's match a calculation with all the electrons."}, "notes": ["A Bader charge is not an oxidation state: in a salt it's usually smaller, and in an alloy it also counts how the atoms share the space.", "Our own script averages the atoms' charges, and gives any maximum of the density on a bond between two like atoms of a non-metal or metalloid to those atoms.", "Electrons between the atoms, as in an electride, count as an atom's unless the density has a maximum there."], "caution": "The crystal's structure or ground state is in some doubt; see the notes after the results.", "values": {"mean_charges_e": {"Ru": -1.28, "Ga": 0.51, "Al": 2.05}, "mean_basin_volumes_Å3": {"Ru": 18.8, "Ga": 10.8, "Al": 5.0}}, "structure": {"cell": {"a": 5.98}, "sites": [["Ru", "8c", 0.25, 0.25, 0.25], ["Ga", "4a", 0, 0, 0], ["Al", "4b", 0.5, 0.5, 0.5]], "relaxed_in": "r²SCAN", "starting_structure": "a calculated one from the Alexandria database"}, "ground_state": {"method": "r²SCAN", "program": "our DFT code", "energy_above_hull_meV_per_atom": 7, "magnetic_order": "none"}, "notes_on_the_results": {"notes": ["The remaining notes are on the crystal's structure and ground state.", "Another structure of this formula, one from Alexandria in space group P4/mmm, lies 5 meV per atom below the crystal."]}, "run_times": {"this_property": ["Our DFT code, r²SCAN single point with Bader charges (4 atoms, 16×16×16 k-mesh): 9 s on 4 vCPUs (AMD EPYC)."]}}